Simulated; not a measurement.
{"series": "Capture at the levels of W_Al in α-Al₂O₃", "what_changes": "the charge", "about": "These values are gathered from the members' own records, and the series may have further members that aren't given here. A pair of members is compared in the methods that have both. The methods disagree on it if two put it in opposite orders, each by more than any stated margin, and it's otherwise too close to tell if one is within that margin. Signs are counted likewise. A percentage is null where the mean size is within the margin. Agreement between methods doesn't show that they're right.", "quantities": [{"quantity": "the level above the valence band, in eV", "methods_and_checks": ["DFT, in supercells of 120 to 224 sites, with the screened hybrid HSE06, r²SCAN with 1/ε∞ of exact exchange (DD-r²SCAN), the middle-range hybrid HISS and plain r²SCAN. Each has its own band edges and its own curves, along the line between the two charges' minima. A small v is a vacancy. HSE06's levels passed their lab check, missing 55 measured ones, mostly in Si, Ge and GaN, by 0.13 eV on average (10% of the gap), while HISS's and r²SCAN's failed it. HSE06's differences within a host missed by 0.14 eV, nearly their own mean size, its only three in oxides were about 0.4 eV too shallow, and no gate oxide or silicon nitride was checked."], "members": [{"member": "(+3/+2)", "note": "Its own record has further notes. "}, {"member": "(+2/+1)", "note": "Its own record has further notes. ", "HSE06": 3.16, "DD-r²SCAN": 3.97, "HISS": 3.62, "r²SCAN": 2.48}, {"member": "(+1/0)", "note": "Its own record has further notes. ", "HSE06": 4.29, "DD-r²SCAN": 5.18, "HISS": 4.87, "r²SCAN": 3.57}, {"member": "(0/-1)", "note": "Its own record has further notes. ", "HSE06": 7.15, "DD-r²SCAN": 8.35, "HISS": 7.91, "r²SCAN": 6.36}, {"member": "(-1/-2)", "note": "-2 is never the stable charge. Its own record has further notes. It's outside the gap in r²SCAN.", "HSE06": 8.06, "DD-r²SCAN": 9.41, "HISS": 9.01, "r²SCAN": 7.21}, {"member": "(-2/-3)", "note": "-2 is never the stable charge. -3 is never the stable charge. Its own record has further notes. ", "HSE06": 7.5, "DD-r²SCAN": 8.76, "HISS": 8.32, "r²SCAN": 6.73}, {"member": "(-3/-4)", "note": "-3 is never the stable charge. Its own record has further notes. ", "HSE06": 7.32, "DD-r²SCAN": 8.45, "HISS": 8.05, "r²SCAN": 6.59}]}, {"quantity": "the mean of the two charges' relaxation energies, in eV"}, {"quantity": "the classical barrier to capturing an electron, in eV, where the level is in the gap and the curves give one under 2.5", "methods_and_checks": ["DFT, in supercells of 120 to 224 sites, with the screened hybrid HSE06, r²SCAN with 1/ε∞ of exact exchange (DD-r²SCAN), the middle-range hybrid HISS and plain r²SCAN. Each has its own band edges and its own curves, along the line between the two charges' minima. A small v is a vacancy. These missed their lab check: half of 16 in HSE06 were 0.12 to 2.3 eV where the measured activation energy is under 0.09, so a high one doesn't show that the real capture is slow."], "members": [{"member": "(+3/+2)", "note": "Its own record has further notes. HSE06's is over 2.5."}, {"member": "(+2/+1)", "note": "Its own record has further notes. HSE06's is over 2.5."}, {"member": "(+1/0)", "note": "Its own record has further notes. "}, {"member": "(0/-1)", "note": "Its own record has further notes. ", "HSE06": 0.01, "DD-r²SCAN": 0.08, "HISS": 0.02, "r²SCAN": 0.05}, {"member": "(-1/-2)", "note": "-2 is never the stable charge. Its own record has further notes. ", "DD-r²SCAN": 0.06}, {"member": "(-2/-3)", "note": "-2 is never the stable charge. -3 is never the stable charge. Its own record has further notes. ", "DD-r²SCAN": 0.03}, {"member": "(-3/-4)", "note": "-3 is never the stable charge. Its own record has further notes. HSE06's rests on an extended curve."}]}, {"quantity": "the classical barrier to capturing a hole, in eV, where the level is in the gap and the curves give one under 2.5", "methods_and_checks": ["DFT, in supercells of 120 to 224 sites, with the screened hybrid HSE06, r²SCAN with 1/ε∞ of exact exchange (DD-r²SCAN), the middle-range hybrid HISS and plain r²SCAN. Each has its own band edges and its own curves, along the line between the two charges' minima. A small v is a vacancy. These missed their lab check: half of 16 in HSE06 were 0.12 to 2.3 eV where the measured activation energy is under 0.09, so a high one doesn't show that the real capture is slow."], "members": [{"member": "(+3/+2)", "note": "Its own record has further notes. "}, {"member": "(+2/+1)", "note": "Its own record has further notes. HSE06's, DD-r²SCAN's, HISS's and r²SCAN's rest on an extended curve."}, {"member": "(+1/0)", "note": "Its own record has further notes. "}, {"member": "(0/-1)", "note": "Its own record has further notes. HSE06's is over 2.5."}, {"member": "(-1/-2)", "note": "-2 is never the stable charge. Its own record has further notes. HSE06's is over 2.5."}, {"member": "(-2/-3)", "note": "-2 is never the stable charge. -3 is never the stable charge. Its own record has further notes. HSE06's is over 2.5."}, {"member": "(-3/-4)", "note": "-3 is never the stable charge. Its own record has further notes. HSE06's is not found, as the level stops moving."}]}]}